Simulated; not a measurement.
{"material": "amorphous P₀.₉Ti₀.₁O₂.₄₅ on Ge₇Sn", "family": "amorphous insulators on silicon, germanium and other cubic channels", "design": {"channel": "Ge7Sn", "host": "P", "guest": "Ti", "share": 0.1, "nitrogen": 0}, "what": "one cell of amorphous P₀.₉Ti₀.₁O₂.₄₅", "formula": "Ti3O76P28", "method": "Quenched from the melt with the learned potential PET-MAD, which also gave the vibrations, and relaxed with its cell in r²SCAN (our DFT code). The gap with vibrations is from one snapshot, so its difference from the gap at rest is noisy. A gap is at Γ. It passes over one filled level for every 20 anions, and up to as many empty ones that are spread over fewer than ten atoms. The optical permittivity is from r²SCAN in VASP.", "check_against_measurements": {"summary": "This method failed its check, against internal photoemission from one group on 12 channels and photoemission from seven groups on silicon. Between channels, a change in the insulator's conduction edge over the channel's valence edge was 0.68 eV off (root mean square), where 0.5 was allowed and predicting no change gives 0.70. A change of insulator was 0.69 eV off for electrons, against 0.64, and 0.87 for holes, against 0.92. Without silica, both were about twice as far off as predicting no change. Against internal photoemission, the conduction edges of insulators other than silica lay 0.5 eV too low on silicon, on average, and 0.5 eV too high on germanium. Barriers for holes were 0.7 eV too high on average, and Al₂O₃'s and HfO₂'s on silicon 0.9 to 2.3 eV too high. Nine of the alloy channels weren't compared, SiGe among them. The channel's gap, which the barrier for electrons subtracts, is unchecked, as are the density, the permittivity and the bonds.", "properties": {}}, "caveats": ["By our own rule, a cell is partly crystallised if its cations' strongest Bragg peak is over half a perfect crystal's. Glassy ones have 0.15 to 0.4 of it, and some lie between.", "The hybrid's gaps of these glasses can miss those of real films by about 2 eV either way. Silica's is 9.9 eV against a measured 8.9 (Afanas'ev and Stesmans, 2000)."], "quench_ps": 14.4, "partly_crystallised": false, "density_g_cm3": 2.038, "optical_permittivity_zz": 2.236, "gap_ev": {"r2scan": 2.692, "hse06": 3.956, "dielectric_dependent_pbe0": 6.761, "dielectric_dependent_pbe0_with_vibrations": 6.469}, "cations": {"P": {"anions_around": 4.036, "median_bond_angstrom": 1.564}, "Ti": {"anions_around": 6.333, "median_bond_angstrom": 1.954}}, "largest_force_left_ev_angstrom": 0.101, "structure_from_learned_potential": {"lattice_angstrom": [[12.778, 0.0, 0.0], [0.0, 12.778, 0.0], [0.0, 0.0, 12.778]], "sites_fractional": [["O", 0.5606, 0.2912, 0.7546], ["P", 0.2585, 0.7583, 0.0007], ["Ti", 0.6042, 0.8173, 0.6839], ["O", 0.0476, 0.1338, 0.0891], ["P", 0.1617, 0.166, 0.06], ["O", 0.0177, 0.9467, 0.0391], ["P", 0.7833, 0.9122, 0.8294], ["O", 0.3739, 0.3554, 0.7787], ["O", 0.5239, 0.2755, 0.3426], ["O", 0.0437, 0.0249, 0.8452], ["O", 0.6712, 0.8086, 0.55], ["P", 0.4179, 0.7211, 0.1552], ["O", 0.0586, 0.2188, 0.7826], ["O", 0.1776, 0.5093, 0.7384], ["O", 0.0842, 0.4132, 0.1977], ["O", 0.6557, 0.9818, 0.4468], ["O", 0.0979, 0.9242, 0.3755], ["O", 0.4818, 0.9542, 0.2528], ["P", 0.9566, 0.0491, 0.0759], ["P", 0.2435, 0.5413, 0.6532], ["P", 0.322, 0.2264, 0.1964], ["P", 0.3439, 0.1494, 0.5796], ["O", 0.5179, 0.0877, 0.8655], ["O", 0.9071, 0.3238, 0.1751], ["O", 0.8241, 0.7255, 0.1684], ["O", 0.9387, 0.0266, 0.1956], ["O", 0.5481, 0.8225, 0.3933], ["P", 0.8344, 0.0039, 0.2636], ["P", 0.5773, 0.8094, 0.0086], ["O", 0.1486, 0.2928, 0.0513], ["O", 0.384, 0.7318, 0.5284], ["O", 0.1858, 0.6196, 0.5716], ["O", 0.5639, 0.9265, 0.9726], ["O", 0.5787, 0.7316, 0.926], ["O", 0.2455, 0.2024, 0.5581], ["O", 0.5149, 0.8998, 0.5716], ["P", 0.9881, 0.9601, 0.7534], ["O", 0.0608, 0.5191, 0.953], ["P", 0.4539, 0.8717, 0.3259], ["P", 0.4261, 0.2518, 0.3929], ["O", 0.1013, 0.621, 0.1243], ["O", 0.3617, 0.3506, 0.4363], ["O", 0.2174, 0.6452, 0.97], ["O", 0.2094, 0.0921, 0.7466], ["P", 0.9365, 0.5596, 0.3877], ["P", 0.9524, 0.4228, 0.2055], ["O", 0.0164, 0.851, 0.7384], ["O", 0.4623, 0.3606, 0.6001], ["O", 0.6972, 0.0005, 0.8483], ["O", 0.4121, 0.1873, 0.6747], ["P", 0.1766, 0.3823, 0.1292], ["O", 0.211, 0.1173, 0.9714], ["O", 0.3308, 0.8001, 0.9248], ["O", 0.2002, 0.8756, 0.5446], ["O", 0.7782, 0.0961, 0.2946], ["O", 0.5429, 0.9086, 0.777], ["O", 0.2195, 0.1571, 0.1712], ["O", 0.6773, 0.8122, 0.0791], ["O", 0.4468, 0.6124, 0.1445], ["O", 0.4261, 0.1678, 0.4821], ["P", 0.1424, 0.6186, 0.4568], ["O", 0.0978, 0.7378, 0.4487], ["O", 0.9984, 0.8968, 0.5172], ["P", 0.1088, 0.854, 0.4777], ["P", 0.3989, 0.4311, 0.5242], ["P", 0.3994, 0.7123, 0.6447], ["O", 0.026, 0.0471, 0.6714], ["O", 0.5131, 0.7007, 0.6822], ["O", 0.7316, 0.8347, 0.7499], ["O", 0.3359, 0.2046, 0.3156], ["O", 0.0369, 0.5564, 0.4668], ["O", 0.4063, 0.221, 0.1222], ["P", 0.0438, 0.8305, 0.0685], ["Ti", 0.958, 0.6703, 0.1622], ["P", 0.9897, 0.9815, 0.4206], ["O", 0.3011, 0.7487, 0.1173], ["O", 0.949, 0.4497, 0.3273], ["O", 0.1583, 0.8289, 0.021], ["O", 0.9678, 0.6452, 0.3087], ["O", 0.0372, 0.8111, 0.1855], ["O", 0.8696, 0.0805, 0.0119], ["O", 0.9958, 0.0927, 0.4376], ["O", 0.2178, 0.4765, 0.0687], ["O", 0.342, 0.6108, 0.686], ["O", 0.8652, 0.9797, 0.7626], ["P", 0.1347, 0.5681, 0.0232], ["P", 0.573, 0.9892, 0.8633], ["P", 0.6054, 0.8872, 0.4847], ["O", 0.2878, 0.4521, 0.5804], ["O", 0.3467, 0.0291, 0.5884], ["O", 0.3696, 0.8979, 0.4087], ["O", 0.8398, 0.5681, 0.4454], ["O", 0.3523, 0.8146, 0.689], ["O", 0.9763, 0.7465, 0.0208], ["O", 0.7824, 0.9147, 0.2007], ["P", 0.4528, 0.3007, 0.714], ["P", 0.7268, 0.7958, 0.1956], ["O", 0.2646, 0.3428, 0.2015], ["O", 0.9228, 0.5242, 0.1493], ["P", 0.0964, 0.1117, 0.7621], ["O", 0.2122, 0.5906, 0.3724], ["Ti", 0.3565, 0.8893, 0.5567], ["O", 0.4137, 0.7656, 0.2702], ["O", 0.8258, 0.8644, 0.9233], ["O", 0.4498, 0.5256, 0.4885], ["O", 0.8955, 0.9376, 0.3558], ["O", 0.4854, 0.8036, 0.0931]]}, "structure_after_r2scan": {"lattice_angstrom": [[11.594, 1.229, 0.626], [1.229, 12.676, -0.968], [0.626, -0.968, 12.591]], "sites_fractional": [["O", 0.5546, 0.3038, 0.7767], ["P", 0.2928, 0.6743, 0.977], ["Ti", 0.5942, 0.8148, 0.7129], ["O", 0.0548, 0.0981, 0.1265], ["P", 0.1843, 0.1043, 0.0859], ["O", 0.014, 0.9194, 0.0592], ["P", 0.7729, 0.9399, 0.8337], ["O", 0.3237, 0.3689, 0.8028], ["O", 0.5148, 0.299, 0.3175], ["O", 0.0803, 0.9791, 0.799], ["O", 0.6833, 0.7481, 0.5758], ["P", 0.468, 0.6893, 0.113], ["O", 0.102, 0.1822, 0.862], ["O", 0.1094, 0.6348, 0.7926], ["O", 0.1244, 0.3876, 0.1921], ["O", 0.6986, 0.8828, 0.4415], ["O", 0.0957, 0.9271, 0.3652], ["O", 0.5907, 0.8486, 0.2443], ["P", 0.9575, 0.0458, 0.07], ["P", 0.185, 0.6241, 0.6929], ["P", 0.3506, 0.1749, 0.2168], ["P", 0.3637, 0.1798, 0.5703], ["O", 0.4451, 0.1273, 0.9369], ["O", 0.9345, 0.3156, 0.2038], ["O", 0.7923, 0.7204, 0.1873], ["O", 0.8542, 0.0724, 0.1654], ["O", 0.5682, 0.7503, 0.4041], ["P", 0.7882, 0.0229, 0.2546], ["P", 0.5716, 0.825, 0.9846], ["O", 0.1726, 0.2217, 0.0484], ["O", 0.3573, 0.7732, 0.5442], ["O", 0.1161, 0.68, 0.6055], ["O", 0.5361, 0.9487, 0.992], ["O", 0.6005, 0.7654, 0.8731], ["O", 0.2454, 0.2436, 0.5725], ["O", 0.5217, 0.8871, 0.5876], ["P", 0.9835, 0.9913, 0.7218], ["O", 0.085, 0.4667, 0.9174], ["P", 0.4961, 0.8104, 0.3254], ["P", 0.4227, 0.2846, 0.395], ["O", 0.1205, 0.5708, 0.0966], ["O", 0.3452, 0.3908, 0.4669], ["O", 0.2681, 0.5584, 0.9464], ["O", 0.2339, 0.0623, 0.6961], ["P", 0.9138, 0.5973, 0.3841], ["P", 0.9769, 0.4147, 0.221], ["O", 0.0093, 0.8969, 0.6279], ["O", 0.4477, 0.385, 0.6315], ["O", 0.6618, 0.037, 0.8763], ["O", 0.4313, 0.1997, 0.6692], ["P", 0.218, 0.3205, 0.1018], ["O", 0.2498, 0.0127, 0.0083], ["O", 0.3757, 0.7014, 0.8991], ["O", 0.1809, 0.9369, 0.5313], ["O", 0.6882, 0.0936, 0.3202], ["O", 0.5093, 0.9498, 0.7967], ["O", 0.2321, 0.131, 0.199], ["O", 0.6808, 0.8006, 0.0503], ["O", 0.5676, 0.6022, 0.0705], ["O", 0.455, 0.2023, 0.4724], ["P", 0.1022, 0.6611, 0.4825], ["O", 0.0728, 0.7819, 0.4582], ["O", 0.9495, 0.9953, 0.4974], ["P", 0.0705, 0.9052, 0.4962], ["P", 0.3791, 0.4639, 0.5687], ["P", 0.367, 0.759, 0.6607], ["O", 0.0091, 0.1006, 0.6942], ["O", 0.4884, 0.7204, 0.6944], ["O", 0.7365, 0.8653, 0.7432], ["O", 0.3187, 0.2376, 0.3349], ["O", 0.9774, 0.6275, 0.4878], ["O", 0.4589, 0.0956, 0.1844], ["P", 0.0457, 0.7969, 0.0698], ["Ti", 0.966, 0.6474, 0.1567], ["P", 0.9813, 0.0181, 0.3764], ["O", 0.3385, 0.6759, 0.0951], ["O", 0.975, 0.4717, 0.342], ["O", 0.1723, 0.7612, 0.0024], ["O", 0.9702, 0.6596, 0.3037], ["O", 0.0486, 0.78, 0.1849], ["O", 0.9247, 0.0844, 0.9738], ["O", 0.9827, 0.1264, 0.357], ["O", 0.2528, 0.3914, 0.0229], ["O", 0.286, 0.6884, 0.7069], ["O", 0.8551, 0.0075, 0.7717], ["P", 0.1682, 0.4977, 0.9863], ["P", 0.5273, 0.0262, 0.8961], ["P", 0.6276, 0.8222, 0.4997], ["O", 0.2476, 0.5078, 0.6343], ["O", 0.3828, 0.0553, 0.5399], ["O", 0.4, 0.8989, 0.3778], ["O", 0.787, 0.6153, 0.403], ["O", 0.3194, 0.8776, 0.7167], ["O", 0.9627, 0.7285, 0.0272], ["O", 0.7624, 0.9198, 0.1769], ["P", 0.4387, 0.3187, 0.7407], ["P", 0.7096, 0.8178, 0.1692], ["O", 0.3316, 0.2757, 0.1486], ["O", 0.933, 0.5068, 0.1592], ["P", 0.1211, 0.0954, 0.7713], ["O", 0.1963, 0.5895, 0.408], ["Ti", 0.3274, 0.9416, 0.5857], ["O", 0.4529, 0.7254, 0.2412], ["O", 0.8286, 0.8926, 0.9187], ["O", 0.4322, 0.5515, 0.5406], ["O", 0.8917, 0.9621, 0.31], ["O", 0.4717, 0.8002, 0.0653]]}, "run_times": ["r²SCAN and HSE06 on the channel's crystal in our DFT code (8 atoms): 55 s on 16 vCPUs (Intel Xeon).", "melt, quench and vibrations of the glass with PET-MAD, 6 runs (107 atoms): 1,112 to 1,223 s each on 4 vCPUs (Intel Xeon).", "r²SCAN relaxation of the glass in our DFT code, 6 runs (107 atoms): 499 to 1,211 s each on 16 vCPUs (AMD EPYC, Intel Xeon).", "levels of the glass in our DFT code, once with HSE06 and twice with dielectric-dependent PBE0, 6 runs (107 atoms): 245 to 419 s each on 16 vCPUs (AMD EPYC, Intel Xeon).", "melt and quench of the insulator on the channel with PET-MAD, 10 runs (242 atoms): 540 to 1,627 s each on 16 vCPUs (AMD EPYC, Intel Xeon).", "r²SCAN relaxation of the stack in our DFT code, 10 runs (242 atoms): 403 to 957 s each on 16 vCPUs (AMD EPYC, Intel Xeon)."]}